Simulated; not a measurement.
{"formula": "Ba8NSe3S3", "space_group": "R-3m", "property": "orbital make-up of the electronic states", "method": {"name": "r²SCAN+rVV10, with Löwdin's projections of the states", "program": "our DFT code", "known_error": "In our tests on 61 crystals, our DFT code and VASP agreed within 0.05 eV on a centre and 1 point on a share nine times in ten, but another choice of orbitals often changes a share by 10 to 60% of itself, and typically moves a centre by 0.1 eV, or by 0.3 for an early metal's d and 0.7 for a metal's p."}, "notes": ["Our DFT code projects the states on free atoms' orbitals, made orthogonal by Löwdin's method, and our own script averages over energy, so counts and shares are approximate.", "A shell's centre is the mean energy of the middle 80% of its filled states, over all its element's atoms, and its marks are the means around their 10% and 90% points. Its count includes its share of the bonds, so a formally empty shell has one too.", "What a shell has below the lowest energy that is counted, as in the 2s bands of N, O and F, is left out, so its count can be short.", "Energies are from the Fermi level, and states are counted down to −12 eV, or −17 for Ba 5p. A shell may have gaps between its marks, so its centre is a mean and needn't be a level. Weight in a distant band can pull a mark far out, and the centre too.", "Densities of states are of both spins, and are converged to about 5%, except beside narrow peaks and in dips. Those at the Fermi level are averaged over about 0.1 eV, so beside a steep edge they take in its tail.", "The rest of the states lies in shells that aren't named, such as most elements' outer s, or in no orbital, as between the atoms. Most metals' empty p shells aren't projected on, so their neighbours' counts and shares take in part of that weight.", "The empty d shell of Ba is projected on for the shares, and not for the counts.", "The d shell of Ba is wide enough to take in part of the neighbours' states, so its weight at the Fermi level can be too high.", "These states are calculated without spin–orbit coupling, which would split Ba 5p and Se 4p.", "The remaining notes are on the crystal's structure and ground state.", "r²SCAN+rVV10 can give a metal moments that are too large, or that the real one lacks, and can choose the wrong order."], "caution": "The crystal's structure or ground state is in some doubt; see the notes after the results.", "structure": {"cell": {"a": 9.058, "c": 22.433}, "sites": [["Ba", "6c", 0, 0, 0.2528], ["Ba", "18h", 0.1517, 0.8483, 0.0732], ["N", "3a", 0, 0, 0], ["Se", "9d", 0.5, 0, 0.5], ["S", "9e", 0.5, 0, 0]], "relaxed_in": "r²SCAN+rVV10", "starting_structure": "a calculated one from the Alexandria database"}, "values": {"filled_shells": {"Ba 5p": {"electrons_per_atom": 6.0, "centre_eV": -14.16, "lower_mark_eV": -14.9, "upper_mark_eV": -13.2}, "N 2p": {"electrons_per_atom": 4.7, "centre_eV": -1.67, "lower_mark_eV": -1.7, "upper_mark_eV": -1.6}, "Se 4p": {"electrons_per_atom": 5.3, "centre_eV": -3.21, "lower_mark_eV": -3.9, "upper_mark_eV": -2.8}, "S 3p": {"electrons_per_atom": 5.4, "centre_eV": -3.46, "lower_mark_eV": -4.0, "upper_mark_eV": -2.9}}, "states_at_the_fermi_level_per_eV_per_atom": 0.14, "mean_states_per_eV_per_atom_in_ranges_from_the_fermi_level": {"−1.5 to 0 eV": 0.044, "−0.3 to 0 eV": 0.2, "0 to 0.3 eV": 0.13, "0 to 1.5 eV": 0.4}, "shares_at_the_fermi_level_percent": {"Ba 5d": 60, "N 2p": 7, "Se 4p": 1, "S 3p": 1, "the rest": 32}, "states_at_the_fermi_level_per_eV_per_atom_of_its_element": {"Ba 5d": 0.16, "N 2p": 0.14, "Se 4p": 0.009, "S 3p": 0.006}}, "ground_state": {"method": "r²SCAN+rVV10", "program": "our DFT code", "energy_above_hull_meV_per_atom": 49, "magnetic_order": "ferromagnetic", "kind_of_order_is_decided_in_this_method": false}, "notes_on_the_results": {"notes": ["Within 1.5 eV of the Fermi level the density of states, per eV and atom and averaged over about 0.1 eV, is highest (0.69) at +0.90 eV. It stays above half of that from +0.43 to +1.33 eV. Unaveraged, it is under 0.002, as in a gap or a very light band, from about −1.61 to −0.61 eV.", "The remaining notes are on the crystal's structure and ground state.", "The magnetic order is undecided, since a rougher run with opposed spins, which are slight within the atomic spheres, ended near or below parallel spins and wasn't followed up.", "The ground state's bands, in r²SCAN+rVV10, touch or overlap only slightly, and that functional can close a real gap."]}, "run_times": {"this_property": ["Our DFT code, r²SCAN+rVV10 single point with density of states, 2 runs (15 atoms, 5×5×5 k-mesh, 9×9×9 k-mesh for the density of states, spin-polarised): 93 s to 1.7 min each on 16 vCPUs (AMD EPYC).", "Of these, the runs added for the analysis of the shells (methods run: r²SCAN+rVV10) used 25 vCPU-minutes.", "Of these, the runs added for the analysis of the Fermi level (methods run: r²SCAN+rVV10) used 27 vCPU-minutes.", "A calculation may also rest on runs that weren't added for it."]}}